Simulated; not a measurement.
{"formula": "Na2Se", "space_group": "Fm-3m", "property": "relaxed structure and ground state", "method": {"name": "PBE+D3", "program": "dft", "in_general": "The crystal is relaxed with density functional theory in a plane-wave PAW code, using PBE+D3, with spin. That is PBE, a GGA functional, with the D3(BJ) correction for dispersion forces. DFT starts from a learned potential's guess (PET-MAD or PET-OMat) where that lies near the starting structure, and from the starting structure too where the guess goes far. A few collinear magnetic orders are tried wherever a moment survives, and the relaxation keeps the starting symmetry unless such an order lowers it. All this is at 0 K, for perfectly ordered crystals, without zero-point energy, spin–orbit coupling or a Hubbard U."}, "values": {"volume_Å3_per_atom": 25.14, "density_g_per_cm3": 2.75, "formation_energy_eV_per_atom": -1.096, "band_gap_eV": 2.19, "least_direct_gap_eV": 2.19, "magnetic_order": "none"}, "structure": {"cell": {"a": 6.707}, "sites": [["Na", "8c", 0.25, 0.25, 0.25], ["Se", "4a", 0, 0, 0]], "relaxed_in": "PBE+D3", "starting_structure": "a measured one from the Crystallography Open Database", "before_relaxation": {"space_group": "Fm-3m", "cell": {"a": 6.809}, "sites": [["Na", "8c", 0.25, 0.25, 0.25], ["Se", "4a", 0, 0, 0]]}}, "measured": ["Measured at an unlisted temperature: a = 6.809 Å (Zintl et al., Zeitschrift für Elektrochemie und angewandte physikalische Chemie 40, 588, 1934; COD 1011378). Cells that old were often given in kX units, and so may be 0.2% too short. The relaxed volume is 4.4% smaller."], "notes_on_the_results": {"notes": ["Relaxed Na₂Se: space group Fm-3m, 3 atoms in the primitive cell, 25.14 Å³ per atom, 2.75 g/cm³", "Neighbours: Na has 4 Se at 2.90 Å [NaSe₄ tetrahedron]. Se has 8 Na at 2.90 Å [SeNa₈ cube]. The shortest Na–Na distance is 3.35 Å.", "Formation energy: −1.096 eV per atom, from bcc Na (space group Im-3m) and trigonal Se (space group P3_121).", "Magnetism: no moments survive from a start with parallel spins.", "Band gap (PBE+D3): 2.19 eV, direct, at Γ."]}, "run_times": {"this_calculation": ["PBE+D3 single point, 2 runs (3 atoms): 2 s (5×5×5 k-mesh, spin-polarised) and 2 s (8×8×8 k-mesh) on 4 vCPUs (Intel Xeon).", "PBE+D3 relaxation (3 atoms, 5×5×5 k-mesh, 4 steps): 3 s on 4 vCPUs (Intel Xeon).", "PBE+D3 single point with band energies, 2 runs (3 atoms, 5×5×5 k-mesh): 2 s (bands at 47 k-points) and 2 s (bands at 9 k-points) on 4 vCPUs (Intel Xeon).", "s-dftd3, D3 dispersion energies at several volumes (3 atoms): 1 s on 4 vCPUs (AMD EPYC).", "Together these used 48 vCPU-seconds."]}}